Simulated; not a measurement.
{"formula": "Ca3CoIrO6", "space_group": "R-3c", "property": "relaxed structure and formation energy", "method": {"name": "r²SCAN", "program": "The DFT code, and the DFT code for spin–orbit coupling, in r²SCAN's locally collinear form", "known_error": "On oxides and halides in our tests, it missed measured formation enthalpies by 0.07 eV per atom and volumes by 1% on average. Its competing phases and elements may have used any of our builds. Put on one zero, their energies agreed within 0.13 meV per atom in nine of ten, but about one magnetic run in fifty ended in another state."}, "notes": ["A learned potential took the relaxation's first steps, and DFT finished it. No distortion of lower symmetry was looked for, except any that an order of spins or orbitals brings, so the crystal may be unstable against one.", "The values with spin–orbit coupling rest on a further run, with no atom moved and the spins started along c. All the others leave it out.", "The hull is built from a list of measured and predicted phases of these elements, in the same method. Most of those were relaxed by a learned potential and then loosely by DFT, which in a few left the potential's cell as it was.", "In our tests the cohesive energies of 22 transition metals missed by 0.4 eV per atom on average, and a compound carries its elements' errors in proportion.", "Our list of phases has no other structure of this formula, so none was compared.", "Its gap is called direct or indirect in the zone of the magnetic cell, which is twice as large as the crystal's primitive cell and folds its bands.", "The magnetic orders were compared without spin–orbit coupling, which is strong on Ir, and can change which is lowest.", "r²SCAN can choose the wrong magnetic order, or give one to a crystal that really has none."], "caution": "Some of these results are doubtful; see the notes after them.", "structure": {"cell": {"a": 9.173, "c": 10.808}, "sites": [["Ca", "18e", 0.3649, 0, 0.25], ["Co", "6a", 0, 0, 0.25], ["Ir", "6b", 0, 0, 0], ["O", "36f", 0.0231, 0.1813, 0.3839]], "relaxed_in": "r²SCAN", "before_relaxation": {"source": "a calculated one from the Materials Cloud three-dimensional crystals database, as copied in the data set Massive Atomic Diversity", "space_group": "R-3c", "cell": {"a": 9.091, "c": 10.766}, "sites": [["Ca", "18e", 0.3651, 0, 0.25], ["Co", "6a", 0, 0, 0.25], ["Ir", "6b", 0, 0, 0], ["O", "36f", 0.0235, 0.1813, 0.3827]]}}, "values": {"formation_energy_eV_per_atom": -2.231, "energy_above_hull_meV_per_atom": 64, "cohesive_energy_eV_per_atom": 5.43, "band_gap_eV": 0.37, "gap_is_direct": false, "least_direct_gap_eV": 0.4, "density_g_per_cm3": 5.91, "volume_Å3_per_atom": 11.93, "magnetic_order": "antiferromagnetic", "kind_of_order_is_decided_in_this_method": true, "net_moment_μB_per_formula_unit": 0.0, "formation_energy_with_spin_orbit_eV_per_atom": -2.24, "band_gap_with_spin_orbit_eV": 0.42, "dimensions_of_bonding": 3, "is_polar": false, "nearest_neighbours_Å": {"Ir–O": 2.01, "Co–O": 2.13, "Ca–O": 2.31}, "neighbours": {"Ca": "8 O at 2.31 to 2.61 Å", "Co": "6 O at 2.13 Å [CoO₆ trigonal prism]", "Ir": "6 O at 2.01 Å [IrO₆ octahedron, angles 85 to 95°]", "O": "1 Ir at 2.01 Å, 1 Co at 2.13 Å and 4 Ca at 2.31 to 2.61 Å"}, "shortest_distances_of_other_pairs_Å": {"Co–Ir": 2.7, "Ca–Ir": 3.06, "Ca–Co": 3.35, "Ca–Ca": 3.43}, "lowest_mixture_of_other_formulas": [{"formula": "Ca5Ir3O12", "space_group": "P-62m", "share_of_atoms": 0.39, "formation_energy_eV_per_atom": -2.159, "structure_is_from": "OQMD"}, {"formula": "CaCo2O4", "space_group": "Pmmn", "share_of_atoms": 0.318, "formation_energy_eV_per_atom": -1.942, "structure_is_from": "the Materials Project"}, {"formula": "CaO", "space_group": "Fm-3m", "share_of_atoms": 0.26, "formation_energy_eV_per_atom": -3.219, "structure_is_from": "the Materials Project"}, {"formula": "Ir", "share_of_atoms": 0.033}], "energy_above_that_mixture_meV_per_atom": 64}, "notes_on_the_results": {"notes": ["Through its 8 O, Ca shares faces with 4 Ca and 2 Ir, edges with 4 Ca and 3 Co, and corners with 4 Ca, 2 Co and 2 Ir. Through its 6 O, Co shares faces with 2 Ir, edges with 9 Ca, and corners with 6 Ca. Through its 6 O, Ir shares faces with 6 Ca and 2 Co, and corners with 6 Ca.", "The formation energy is relative to fcc Ca, ferromagnetic fcc Co (lower in r²SCAN than its usual form), fcc Ir and O₂ molecules.", "In its magnetic order, a distortion strains the crystal by up to 0.6% and shifts atoms by up to 0.07 Å, which is averaged out in the structure that is given. Before that averaging, Co has 6 O (2 at 2.06, 2 at 2.17 and 2 at 2.18 Å).", "Spin–orbit coupling changes the gap by at most a third, and on average narrows the direct gaps by under a third of the least one, so the bands are taken not to be inverted by it.", "Without a U, the gap in r²SCAN of a compound with moments on an open d shell can be several times too narrow.", "The two runs' gaps are 0.42 eV with the coupling and 0.39 eV without it. The gap with the coupling is given as it stands, so its difference from the ground state's own gap includes the change of PAW data. The spins' common axis was held where it started, and another may be lower in energy.", "With spin–orbit coupling, Ir's spin density can point many ways within each atom, and r²SCAN has no unique form for that. The run with it takes the locally collinear form, which follows the spin's direction at each point. The gap and Ir's spin can depend strongly on that choice, and on the code. The projected form, which is the DFT code's default and takes only the spin along one axis, tends to give narrower gaps, and the multicollinear form wider ones. None is known to be the most accurate. We haven't tested this form's energies or densities of states against another code."]}, "run_times": {"relaxation_and_ground_state": ["The learned potential PET-OMat, first guess at the structure, which DFT may not use (22 atoms): 14 s on 4 vCPUs (Intel Xeon).", "r²SCAN single point, 3 runs (22 atoms, spin-polarised): from 29 s (100 k-points, light settings) to 74 s (54 k-points) on 4 vCPUs (Intel Xeon), summing to 2.4 min.", "r²SCAN single point, 7 runs (spin-polarised, light settings): from 11 s (22 atoms, 108 k-points) to 2.4 min (44 atoms, 50 k-points) on 16 vCPUs (AMD EPYC), summing to 4.5 min.", "r²SCAN single point (22 atoms, 500 k-points, spin-polarised): 8 s on one H100 GPU.", "r²SCAN relaxation (22 atoms, 175 k-points, spin-polarised, 5 steps): 4.8 min on 4 vCPUs (Intel Xeon 6975P-C).", "r²SCAN single point, 4 runs: from 14 s (22 atoms, 108 k-points, light settings) to 62 s (44 atoms, 72 k-points, spin-polarised) on 4 vCPUs, summing to 2.9 min.", "r²SCAN single point, 2 runs (44 atoms, 54 k-points, spin-polarised, light settings): 3 to 5 s each on one H100 GPU.", "r²SCAN single point, 7 runs (spin-polarised): from 6 s (22 atoms, 54 k-points, light settings) to 27 s (44 atoms, 54 k-points, light settings) on 16 vCPUs, summing to 2.2 min.", "r²SCAN relaxation, 3 runs (spin-polarised): from 13 s (22 atoms, 144 k-points, 2 steps) to 2.9 min (44 atoms, 40 k-points, 9 steps) on 16 vCPUs (AMD EPYC), summing to 3.8 min.", "r²SCAN relaxation (22 atoms, 80 k-points, spin-polarised, 8 steps): 3.0 min on 4 vCPUs (Intel Xeon Platinum 8488C).", "r²SCAN single point with band energies (44 atoms, 72 k-points, bands at 109 k-points, spin-polarised): 7 s on one H100 GPU.", "r²SCAN single point with band energies, 2 runs (44 atoms, 72 k-points, spin-polarised): 50 s (bands at 22 k-points) and 53 s (bands at 58 k-points) on 16 vCPUs (AMD EPYC).", "r²SCAN single point with band energies (44 atoms, 24 k-points, bands at 13 k-points, spin-polarised): 57 s on 16 vCPUs (Intel Xeon).", "r²SCAN+SOC single point with band energies (44 atoms, 24 k-points, bands at 13 k-points, with a search for the band edges over many further k-points): 3.4 min on 16 vCPUs (Intel Xeon).", "Together these used 5.3 vCPU-hours and 23 s of an H100."]}}